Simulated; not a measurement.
{"formula": "ScHfPd4Si2", "space_group": "Amm2", "property": "plasma frequency and Fermi velocity", "method": {"name": "r²SCAN", "program": "The DFT code and BoltzTraP2 26.3.1", "known_error": "In our tests on 28 metals, its plasma frequencies missed the measured ones by 13% in the median and were mostly too high, most of all in the magnets Fe and FeSn, at 1.7 and 2.6 times the measured."}, "notes": ["BoltzTraP2 interpolated the bands from 283 irreducible k-points. The sums over the Fermi surface are at 300 K, without spin–orbit coupling. The plasma frequency is Drude's, unscreened. All electrons are taken to have one mean free path λ, which isn't calculated. Correlations that make electrons heavier are left out."], "structure": {"cell": {"a": 6.981, "b": 3.733, "c": 9.72}, "sites": [["Sc", "2a", 0, 0, 0], ["Hf", "2b", 0.5, 0, 0.1053], ["Pd", "4c", 0.1992, 0, 0.6927], ["Pd", "4c", 0.3029, 0, 0.4125], ["Si", "2a", 0, 0, 0.2845], ["Si", "2b", 0.5, 0, 0.8211]], "relaxed_in": "r²SCAN", "starting_structure": "a calculated one from the Open Quantum Materials Database"}, "values": {"plasma_frequency_eV": 3.55, "rms_fermi_velocity_1e5_m_per_s": 4.48, "resistivity_times_mean_free_path_1e-16_ohm_m2": 18.9, "lowest_plasma_frequency_eV": 2.02, "highest_plasma_frequency_eV": 4.82, "resistivity_times_mean_free_path_along_best_axis_1e-16_ohm_m2": 11.4, "resistivity_times_mean_free_path_along_worst_axis_1e-16_ohm_m2": 50.9}, "ground_state": {"method": "r²SCAN", "program": "dft", "energy_above_hull_meV_per_atom": 44, "magnetic_order": "none"}, "notes_on_the_results": {"notes": ["The plasma frequency is 4.82 eV along b, 3.24 along a and 2.02 along c, with a root mean square of 3.55. On their own k-mesh, these sums have 0.38 states per eV and atom at the Fermi level.", "The resistivity times λ is 11.4 × 10⁻¹⁶ Ω m² along b, 19.6 along a and 50.9 along c, with a harmonic mean of 18.9."]}, "run_times": {"this_property": ["r²SCAN single point with band energies (8 atoms, 384 k-points, bands at 120 k-points): 49 s on 4 vCPUs (Intel Xeon).", "r²SCAN single point with band energies, 2 runs (8 atoms, 384 k-points): 14 s (bands at 283 k-points) and 19 s (bands at 320 k-points) on 16 vCPUs (AMD EPYC).", "BoltzTraP2, band interpolation and Boltzmann transport, 2 runs (8 atoms, 5 bands): 5 s (120 irreducible k-points) and 5 s (283 irreducible k-points) on 4 vCPUs (AMD EPYC).", "Together these used 13 vCPU-minutes."]}}